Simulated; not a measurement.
{"formula": "CoSn2O5", "space_group": "Cmcm", "property": "surface energy and band edges", "of": {"face": "(1 0 0)", "termination": "CoSn2O5, with CoSn2O5 at 1.97 Å beneath it as cut"}, "method": {"name": "r²SCAN+U (U = 2.3 eV on Co) on a slab", "program": "dft", "known_error": "Magnets with a gap are untested, and on ten faces of other crystals ionisation energies were on average 0.8 eV too low in r²SCAN and 0.4 eV off in HSE06, and up to 1.7 and 1.1 too low. No slab in those tests had a U."}, "notes": ["The slab was started in the crystal's magnetic order, and no other was tried at the face.", "The moments are sizes, for each element's outermost atoms, however deep those lie. Each is within a sphere whose radius is about 0.4 of its atom's shortest bond, so a change in that bond at the face changes the value by that alone.", "The cut breaks 7.5 Sn–O (2.06 Å) and 3.8 Co–O (2.18 Å) bonds per nm², for the two new faces together.", "In the slab's middle, the orbitals that have a U started from the crystal's own filling. Near its faces they went on from a thinner slab's, which had started from that too. The free atoms were slightly shaken. The outer ions' other fillings weren't searched, and one may lie lower.", "The slab is bare and stoichiometric. A learned potential (PET-OMat) chose its cut and starting positions, from which r²SCAN+U relaxed it, with its middle held. A reconstruction may have been missed.", "The values leave out spin–orbit coupling.", "The remaining notes are on the crystal's structure and ground state.", "In our tests on oxides, the gap in r²SCAN with a U missed measured ones by 0.5 eV on average, and was about as often too wide as too narrow.", "r²SCAN+U can choose the wrong magnetic order, or give one to a crystal that really has none."], "structure": {"cell": {"a": 3.937, "b": 10.351, "c": 10.255}, "sites": [["Co", "4c", 0, 0.1862, 0.25], ["Sn", "8f", 0, 0.1363, 0.5668], ["O", "4c", 0, 0.777, 0.25], ["O", "8f", 0, 0.0515, 0.1137], ["O", "8f", 0, 0.3059, 0.0628]], "relaxed_in": "r²SCAN+U (U = 2.3 eV on Co)", "starting_structure": "a calculated one from the Open Quantum Materials Database", "slab": {"atoms": 288, "thickness_A": 17.7, "surface_cell": {"a": 10.26, "b": 20.7, "gamma": 90.0}}}, "values": {"surface_energy_J_per_m2": 0.98, "ionisation_energy_eV": 5.87, "electron_affinity_eV": 4.34, "gap_at_face_eV": 1.53, "tensile_surface_stress_averaged_over_directions_N_per_m": 1.7, "outer_atoms_move_out_from_slab_middle_A": {"Co": -0.12, "O": {"least": -0.09, "greatest": 0.39}, "Sn": -0.07}, "moment_within_spheres_of_topmost_atoms_μB": {"Co": 2.55}, "their_moment_within_spheres_in_the_crystal_μB": {"Co": 2.56}}, "ground_state": {"method": "r²SCAN+U", "program": "dft", "energy_above_hull_meV_per_atom": 49, "magnetic_order": "antiferromagnetic"}, "notes_on_the_results": {"notes": ["HSE06 wasn't run on this slab, and so gives no band edges, but it gives the crystal a gap of 2.28 eV.", "Another cut of this face gives 0.98 J/m²."]}, "run_times": {"this_property": ["The learned potential PET-OMat, first guess at the structure, which DFT may not use (32 atoms): 11 s on 4 vCPUs (Intel Xeon).", "The learned potential PET-OMat, screening and relaxations of candidate slabs, 5 runs: from 9 s (at most 96 atoms) to 12 min (at most 200 atoms, 6 faces) on 16 vCPUs (AMD EPYC), summing to 22 min.", "r²SCAN+U relaxation in a fixed cell, 9 runs (spin-polarised): from 74 s (32 atoms, 32 k-points, 5 steps) to 20 min (192 atoms, 2 k-points, cell with vacuum, 8 steps) on 16 vCPUs (Intel Xeon), summing to 53 min.", "r²SCAN+U relaxation in a fixed cell, 2 runs (288 atoms, 2 k-points, spin-polarised, cell with vacuum, 5 steps): 10 to 11 min each on 32 vCPUs (Intel Xeon).", "r²SCAN+U single point, 14 runs (spin-polarised): from 18 s (32 atoms, 6 k-points, cell with vacuum) to 19 min (288 atoms, 2 k-points, cell with vacuum) on 16 vCPUs (Intel Xeon), summing to 50 min.", "r²SCAN+U single point with band energies, 5 runs (spin-polarised): from 20 s (32 atoms, 24 k-points, bands at 1 k-point) to 45 min (288 atoms, 2 k-points, bands at 10 k-points, cell with vacuum) on 16 vCPUs (Intel Xeon), summing to 96 min.", "HSE06 single point with band energies (32 atoms, 24 k-points, bands at 2 k-points, spin-polarised): 2.8 min on 16 vCPUs (Intel Xeon).", "HSE06 single point, unfinished (64 atoms, 6 k-points, spin-polarised, cell with vacuum): 10 h on 16 vCPUs (Intel Xeon).", "HSE06 single point (32 atoms, 6 k-points, spin-polarised, cell with vacuum): 53 min on 16 vCPUs (Intel Xeon).", "Together these used 245 vCPU-hours.", "These runs were for 4 cuts of its faces together."]}}